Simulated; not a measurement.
{"formula": "Cd4ZnO5", "space_group": "R3m", "property": "second-order optical susceptibility", "method": {"name": "r²SCAN perturbation theory to third order, for the electrons at low frequency with the ions held", "program": "The DFT code, with our own scripts for the figures over directions", "known_error": "The error of these figures isn't known, since our tests against measurement counted no such run."}, "notes": ["The response has local fields but no excitons, and keeps r²SCAN's own gap, which is about 0.1 eV on its k-mesh, though a mesh can miss the band edges.", "r²SCAN can make the gap of an oxide of Zn far too narrow and the electrons' response too large, as in our tests it made ZnO's d₃₃ three times what Zu et al. (arXiv:2304.14532) measured.", "The remaining notes are on the crystal's structure and ground state.", "The gap of an oxide of Zn, Cd, In or tetravalent Sn in r²SCAN is often half the real one."], "caution": "Some of these results are doubtful; see the notes after them.", "values": {"powder_d_pm_per_V": null, "largest_d_with_pump_and_harmonic_polarised_alike_pm_per_V": null}, "structure": {"cell": {"a": 3.489, "c": 43.648}, "sites": [["Cd", "3a", 0, 0, 0], ["Cd", "3a", 0, 0, 0.1951], ["Cd", "3a", 0, 0, 0.4025], ["Cd", "3a", 0, 0, 0.5975], ["Zn", "3a", 0, 0, 0.7985], ["O", "3a", 0, 0, 0.0499], ["O", "3a", 0, 0, 0.245], ["O", "3a", 0, 0, 0.4529], ["O", "3a", 0, 0, 0.6475], ["O", "3a", 0, 0, 0.8428]], "relaxed_in": "r²SCAN", "starting_structure": "a calculated one from the Alexandria database"}, "ground_state": {"method": "r²SCAN", "program": "dft", "energy_above_hull_meV_per_atom": 110, "magnetic_order": "none"}, "notes_on_the_results": {"notes": ["This run failed a check, so its figures are only in these notes, as calculated, and aren't given as values. In r²SCAN the gap is only 0.13 eV, under our limit of 0.3 eV, below which a response of third order may be far off. In r²SCAN the least direct gap is only 0.13 eV, under our limit of 0.7 eV, below which a response of third order depends strongly on the gap, and may not be converged.", "d = χ⁽²⁾/2 in pm/V, with x along a and z along c: d₃₃ = −618, d₂₂ = +526, d₃₁ = −322, and symmetry gives the rest.", "Kurtz and Perry's root mean square over orientations, as for a powder, is 592 pm/V. With the pump and its harmonic polarised alike, d reaches 781 pm/V, at θ = 59° from z and φ = 30° from x.", "The electrons' refractive index at low frequency is 2.955 for light polarised across c and 2.851 along it. Miller's ratio, the powder's d over the cube of the mean susceptibility of 7.53, is 1.385 pm/V. The run bounds its own numerical error at 0.40 pm/V in an entry of d."]}, "run_times": {"this_property": ["r²SCAN DFPT Raman tensors and χ⁽²⁾ with their ground state (10 atoms, 100 k-points, 3,125-point k-mesh for the density and further k-points of its own for the field's response): 17 min on 16 vCPUs (AMD EPYC)."]}}